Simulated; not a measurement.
{"formula": "In3AlO6", "space_group": "R-3", "property": "point defect", "of": {"defect": "Al on In's site"}, "method": {"name": "r²SCAN supercell at one k-point, searched from several starting structures in PBEsol, relaxed in VASP, given its energies by single points in our DFT code, corrected for its size, and set against HSE06's band edges", "program": "VASP 6.6.1 for the supercells' structures, with our DFT code for their energies, our DFT code for the band edges and the permittivity, and pydefect 0.10.1 for the correction", "known_error": "This sort of defect wasn't checked systematically, but donors' levels deeper than 0.1 eV were 0.4 eV from measured ones on average, and anion vacancies' 0.6 eV, and localised holes were up to 0.8 eV too deep; formation energies were 0.5 eV off for Schottky and Frenkel pairs, nearly all in halides, and a like calculation of neutral oxygen vacancies was 0.8 eV off. All those tests but the oxygen vacancies' had VASP's energies for the supercells, and not our DFT code's. The cells weren't relaxed again in our DFT code, which would usually change the energies only slightly. A capture's relaxation and emission peak are more sensitive to that."}, "notes": ["Charges from +4 to −2 were calculated, in a supercell of 80 atoms whose images lie 10.5 Å apart. There, at one mean-value k-point, away from Γ, VASP relaxed 21 defect structures with PBEsol, and then, with r²SCAN, the best at each charge that the defect held. A relaxation stops, often at its first step in the second functional, once it is predicted to gain under 4 meV more in the first or 8 meV in the second, and that gain is counted. One that runs out of steps may have up to 50 meV left. The size correction (after Kumagai and Oba) uses a static permittivity of 10.0 to 11.1 by axis.", "An electron that might trap itself beside it wasn't sought. Only the nearest neighbours are listed, so longer bonds may be left out. HSE06 often makes so wide a gap too narrow, by a few tenths of an eV or, in the widest, by over 2 eV, so levels may lie further from one edge or both than is given, and one just inside the true gap may be missed. The edges' error also passes into the formation energies of charged states, and of those with a shallow or localised carrier.", "The remaining notes are on the crystal's structure and ground state.", "The gap of an oxide of Zn, Cd, In or tetravalent Sn in r²SCAN is often half the real one."], "structure": {"cell": {"a": 8.851, "c": 10.459}, "sites": [["In", "18f", 0.0422, 0.267, 0.2066], ["Al", "3a", 0, 0, 0], ["Al", "3b", 0, 0, 0.5], ["O", "18f", 0.0246, 0.1979, 0.4031], ["O", "18f", 0.0265, 0.1829, 0.8877]], "relaxed_in": "r²SCAN", "starting_structure": "a calculated one from the Alexandria database"}, "values": {"host_band_gap_eV": 3.34, "stable_charges": null, "transition_levels": [{"charges": "+3/+1", "above_valence_band_eV": null, "below_conduction_band_eV": null}, {"charges": "+1/0", "above_valence_band_eV": 0.75, "below_conduction_band_eV": 2.59, "kind": "hole localised at the defect"}], "formation_energy_with_fermi_level_at_valence_band_top_eV": {"+3": null, "+2": null, "+1": 0.22, "0": 0.97}, "formation_energy_with_fermi_level_in_mid_gap_eV": 0.97, "growth_for_these_energies": {"favours_the_defect": "most", "chemical_potentials_from_elements_at_0_K_eV": {"Al": -3.64, "In": 0.0}, "in_equilibrium_with": ["the phases into which the crystal would decompose, in its place", "solid Al₂O₃ from the Materials Project", "solid In₂O₃ from the Materials Project"]}, "unpaired_electrons": {"+3": null, "+1": 1, "0": 0}, "capture_of_a_carrier": {"charge_before": 1, "captures": "electron", "zero_phonon_line_eV": 2.59, "relaxation_energy_eV": 1.12, "mean_phonon_energy_meV": 57, "huang_rhys_factor": 19.7, "classical_barrier_to_nonradiative_capture_eV": 0.48, "emission_peak_if_radiative_eV": 1.47, "emission_width_at_300_K_eV": 0.66}}, "ground_state": {"method": "r²SCAN", "program": "our DFT code", "energy_above_hull_meV_per_atom": 25, "magnetic_order": "none"}, "notes_on_the_results": {"notes": ["Aligned by the mean electrostatic potential, HSE06's valence-band top lies 0.76 eV below r²SCAN's, and its conduction-band bottom 0.20 eV above r²SCAN's, whose gap is 2.38 eV with the supercell's settings. Unless it is said below, a deep level stays put while those edges move, so its depth changes by that edge's shift.", "The formation energies and levels are from single points in our DFT code with r²SCAN, at the same k-point, on the structures that VASP relaxed: the perfect cell's and the defect's at charges of +4, +3, +2 and 0, and also as the trapped hole distorts it. The elements' energies are our DFT code's too, as the chemical potentials are. The structures, the spins, the orbitals that decide which states count and the relaxation that follows a capture are VASP's. So are r²SCAN's own gap and band edges above, and the energy by which the perfect crystal traps a carrier, which therefore compares only roughly with the energies here.", "The level (+3/+1) isn't settled, since if the localised hole comes out too deep, it comes out too near the valence band. At the level (+1/0) the hole is localised on a single O (one with 2 Al and 2 In neighbours). Its energy is taken from the orbital that it empties, in the distorted cell with that orbital filled, since r²SCAN would spread it out, and moves with the valence-band top from r²SCAN to HSE06.", "At a charge of 0, it has 6 O at 1.92 to 2.14 Å, where In had 6 O at 2.13 to 2.26 Å. At a charge of +3, with one unpaired electron and 77% of the atoms' spin on two O, it has 6 O at 1.83 to 2.06 Å, where In had 6 O at 2.13 to 2.26 Å, and lies 0.5 Å off the site, and one O atom has moved 1.1 Å off its site, and two O have formed a bond of 1.40 Å. At a charge of +1 the defect has the localised hole. 64% of its orbital is on one O, with 16% on another O nearby. The first O's 2 bonds to Al, of 1.92 to 1.98 Å, lengthen by between 0.02 and 0.12 Å, and its 2 bonds to In, of 2.26 to 2.35 Å, lengthen by 0.19 Å.", "These energies put the crystal 25 meV per atom above its competing phases of other formulas, which is within the functional's error, so it is taken as level with them, which narrows the chemical potentials' range or fixes them.", "At a charge of +1 the defect can capture an electron from the conduction-band bottom, which frees 2.59 eV. The atoms then move, by 2.4 amu^½ Å in mass-weighted distance, and give 1.12 eV to phonons, so the emission peaks at 1.47 eV. Of that relaxation, 0.31 eV is the correction for the cell's size, mostly for the ions' polarisation beyond it. The motion and its forces are only those within the cell. By the forces that set off that motion, the phonons' mean energy is 57 meV, and so the Huang–Rhys factor is 20. That makes the band 0.59 eV wide at half its height in the cold, and 0.66 eV at 300 K. The two states' parabolas cross 0.48 eV up, which is the classical barrier to capture without light. Any error in HSE06's gap passes into these energies. Stiff modes rule the phonons' mean energy, so the Huang–Rhys factor is a lower bound. In our tests in GaN, this method's emission peaks were 0.15 to 0.9 eV too low.", "By this method a hole also traps itself in the perfect crystal, by 0.36 eV, so no more than the rest of its depth binds it to the defect.", "O₂ is taken as no richer than at 1000 K and 1 bar, and all else is at 0 K. With the Fermi level near enough to the valence-band top its energy is below zero, so it would form until it had pushed the Fermi level back.", "With two or more holes, this defect may have a lower structure than the search found, since the atoms around it can then bond or move in more ways than were tried. So the values that this is likeliest to change aren't given, and the others are for the structures that were found."]}, "run_times": {"this_property": ["Our DFT code, r²SCAN single point (20 atoms, 54 k-points): 8 s on 4 vCPUs (AMD EPYC).", "Our DFT code, HSE06 single point with band energies (20 atoms, 54 k-points, bands at 2 k-points): 81 s on 16 vCPUs (AMD EPYC).", "Our DFT code, r²SCAN single point with band energies (20 atoms, 81 k-points, bands at 4 k-points): 9 s on 4 vCPUs (AMD EPYC).", "Our DFT code, r²SCAN DFPT Γ-point phonons, permittivity and Born charges with their ground state (20 atoms, 81 k-points, further k-points of its own for the field's response): 68 s on 16 vCPUs (AMD EPYC).", "pydefect, finite-size charge corrections, 28 runs: 1 to 3 s each on 4 vCPUs, summing to 60 s.", "Our DFT code, r²SCAN single point, 6 runs (80 atoms, 1 k-point): from 18 s to 49 s (spin-polarised, charged cell) on 4 vCPUs (Intel Xeon), summing to 3.2 min.", "Our DFT code, r²SCAN single point with band energies (20 atoms, 81 k-points, bands at 14 k-points): 36 s on 4 vCPUs (Intel Xeon).", "Its runs, timed or not, include those on the perfect crystal, and any on an element, but not those behind its hull of competing phases."]}}